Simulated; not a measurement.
{"formula": "UTa2OS6Cl6", "space_group": "P-1", "property": "magnetic ordering temperature, exchange couplings and magnons", "method": {"name": "r²SCAN+rVV10 fit to collinear orders' energies, with a classical Monte Carlo", "program": "The DFT code and UppASD 6.0.2", "known_error": "Our tests had too few crystals with such spins to give its error."}, "notes": ["These values belong to the calculated collinear order, which may well not be the real one, and another order would have others.", "The couplings are from the energies of collinear orders, with the relaxed crystal held. 13 runs were made, in cells of up to 64 atoms. The k-meshes have 12 to 30 points.", "The Curie–Weiss temperature is much rougher than an ordering temperature, and can have the wrong sign where couplings compete.", "With the same couplings, quantum spins S would have mean-field and Curie–Weiss temperatures (S + 1)/S times as large as these classical ones.", "The remaining notes are on the crystal's structure and ground state.", "A partly filled 5f shell has several states in r²SCAN, and a calculation can end in one that is up to 0.1 eV per atom above the lowest, with another gap and another ranking of the magnetic orders.", "The ground state's moments on uranium are the spins alone, without the orbital moments that spin–orbit coupling brings. The real moments on uranium, and their order, may be quite different, or they may vanish.", "r²SCAN puts the filled 5f levels of uranium too high and the empty ones too low, so the real gap may be much wider than r²SCAN's, as it was by 1.5 to 2 eV in our tests of three dioxides.", "With spin–orbit coupling a gap in r²SCAN+rVV10 is usually too narrow, so it needn't be nearer the real one than the gap without.", "r²SCAN+rVV10 can choose the wrong magnetic order, or give one to a crystal that really has none."], "caution": "Some of these results are doubtful; see the notes after them.", "values": {"curie_temperature_K": null}, "structure": {"cell": {"a": 6.867, "b": 9.445, "c": 12.601, "alpha": 85.01, "beta": 82.67, "gamma": 89.18}, "sites": [["U", "2i", 0.2328, 0.4077, 0.0968], ["Ta", "2i", 0.218, 0.0523, 0.224], ["Ta", "2i", 0.3511, 0.3069, 0.3638], ["O", "2i", 0.348, 0.2415, 0.2179], ["S", "2i", 0.0513, 0.8096, 0.8502], ["S", "2i", 0.0728, 0.1325, 0.4039], ["S", "2i", 0.103, 0.4782, 0.3127], ["S", "2i", 0.1703, 0.1197, 0.0382], ["S", "2i", 0.3445, 0.0356, 0.4083], ["S", "2i", 0.391, 0.544, 0.2676], ["Cl", "2i", 0.0267, 0.8512, 0.2631], ["Cl", "2i", 0.1152, 0.4274, 0.8959], ["Cl", "2i", 0.3084, 0.3497, 0.5424], ["Cl", "2i", 0.3025, 0.7007, 0.6462], ["Cl", "2i", 0.4027, 0.6608, 0.0026], ["Cl", "2i", 0.4915, 0.0623, 0.8386]], "relaxed_in": "r²SCAN+rVV10", "starting_structure": "a calculated one from the Materials Project"}, "ground_state": {"method": "r²SCAN+rVV10", "program": "dft", "energy_above_hull_meV_per_atom": 1, "magnetic_order": "ferromagnetic", "kind_of_order_is_decided_in_this_method": false}, "notes_on_the_results": {"notes": ["Because of the f moments of U, none of the figures below is given as a value.", "They are fitted to E = −Σ J e·e over pairs of unit vectors, so a positive J favours parallel spins. There are 5 couplings, out to 10.5 Å, which take in those of longer bonds. Of the couplings, 1 is too small to tell from none, and taken as none. The fit misses the energies by 0.00 meV per spin, where those energies span 1.7 meV per spin. The spins are U 2.0 μB, by the orders' net moments. Spin–orbit coupling is left out, and the functional describes the f moments of U badly, so what follows may be far from the truth.", "The chief couplings in meV, each with the first atom's number of such neighbours: U–U +0.81 (1 at 4.43 Å), +0.90 (1 at 4.51 Å), +0.02 (2 at 6.87 Å), −0.01 (1 at 8.88 Å).", "All of one atom's couplings add up to: U +1.74 meV.", "Cooled in UppASD, the model ends in a spiral or canted state, 0.01 meV per spin below this order. That gain is 1.1% of the cooled state's energy. In that state the U–U pairs at 8.88 Å that are parallel in this order have a mean cosine of −1.00.", "In a classical Monte Carlo (UppASD) the cooled state orders at 0.56 K, against 6.8 K in mean field. That state isn't the collinear order that was calculated. In one direction its order has next to no stiffness, since its layers or chains are hardly coupled or since couplings cancel, and a lone layer or chain of such spins never quite orders. So the Monte Carlo's figure is only an estimate: the temperature at which the order spreads across the finite sample that was simulated, or across one of its layers. Whether and where the real crystal orders would depend on its anisotropy and on quantum fluctuations, which are left out. The Curie–Weiss temperature is +6.7 K for these classical spins.", "The remaining notes are on the crystal's structure and ground state.", "The magnetic order is undecided, since the lowest states are too close to rank with confidence."]}, "run_times": {"this_property": ["r²SCAN+rVV10 single point, 13 runs (spin-polarised): from 3.0 min (32 atoms, 30 k-points) to 12 min (64 atoms, 16 k-points) on 16 vCPUs (AMD EPYC), summing to 73 min.", "UppASD, classical Heisenberg Monte Carlo temperature scan with the model's ground state (2 spins and 5 couplings per cell, supercells of some thousands of spins): 29 s on 16 vCPUs (Intel Xeon).", "Together these used 20 vCPU-hours."]}}